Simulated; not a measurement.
{"formula": "Co6AlGe", "space_group": "P4/mmm", "property": "orbital make-up of the electronic states", "method": {"name": "r²SCAN, with Löwdin's projections of the states", "program": "our DFT code", "known_error": "In our tests on 61 crystals, our DFT code and VASP agreed within 0.05 eV on a centre and 1 point on a share nine times in ten, but another choice of orbitals often changes a share by 10 to 60% of itself, and typically moves a centre by 0.1 eV, or by 0.3 for an early metal's d and 0.7 for a metal's p."}, "notes": ["Our DFT code projects the states on free atoms' orbitals, made orthogonal by Löwdin's method, and our own script averages over energy, so counts and shares are approximate.", "A shell's centre is the mean energy of the middle 80% of its filled states, over all its element's atoms, and its marks are the means around their 10% and 90% points. Its count includes its share of the bonds, so a formally empty shell has one too.", "Energies are from the Fermi level, and states are counted down to −12 eV, or −17 for Al 3p, Ge 4s and Ge 4p. A shell may have gaps between its marks, so its centre is a mean and needn't be a level. Weight in a distant band can pull a mark far out, and the centre too.", "Densities of states are of both spins, and are converged to about 5%, except beside narrow peaks and in dips. Those at the Fermi level are averaged over about 0.1 eV, so beside a steep edge they take in its tail.", "The rest of the states lies in shells that aren't named, such as most elements' outer s, or in no orbital, as between the atoms. Most metals' empty p shells aren't projected on, so their neighbours' counts and shares take in part of that weight.", "The remaining notes are on the crystal's structure and ground state.", "r²SCAN puts the magnetic metals Cr, Fe and Co too low in energy beside many of their compounds, so one that has been made can seem unstable, most of all where that element is among its competing phases.", "r²SCAN can give a metal moments that are too large, or that the real one lacks, and can choose the wrong order."], "values": {"filled_shells": {"Co 3d": {"electrons_per_atom": 7.8, "centre_eV": -2.74, "lower_mark_eV": -4.8, "upper_mark_eV": -0.9}, "Al 3p": {"electrons_per_atom": 2.6, "centre_eV": -4.36, "lower_mark_eV": -7.5, "upper_mark_eV": -1.4}, "Ge 4s": {"electrons_per_atom": 1.5, "centre_eV": -10.14, "lower_mark_eV": -12.0, "upper_mark_eV": -4.1}, "Ge 4p": {"electrons_per_atom": 3.2, "centre_eV": -4.99, "lower_mark_eV": -7.4, "upper_mark_eV": -1.6}}, "states_at_the_fermi_level_per_eV_per_atom": 0.66, "mean_states_per_eV_per_atom_in_ranges_from_the_fermi_level": {"−1.5 to 0 eV": 0.89, "−0.3 to 0 eV": 0.64, "0 to 0.3 eV": 0.68, "0 to 1.5 eV": 0.85}, "shares_at_the_fermi_level_percent": {"Co 3d": 75, "Ge 4p": 8, "Al 3p": 6, "Ge 4s": 2, "the rest": 9}, "states_at_the_fermi_level_per_eV_per_atom_of_its_element": {"Co 3d": 0.66, "Al 3p": 0.32, "Ge 4s": 0.093, "Ge 4p": 0.42}}, "structure": {"cell": {"a": 3.583, "c": 7.208}, "sites": [["Co", "1a", 0, 0, 0], ["Co", "1b", 0, 0, 0.5], ["Co", "4i", 0, 0.5, 0.2513], ["Al", "1c", 0.5, 0.5, 0], ["Ge", "1d", 0.5, 0.5, 0.5]], "relaxed_in": "r²SCAN", "starting_structure": "a guess, made by putting other elements into another crystal's structure, and relaxing or resizing it with learned potentials"}, "ground_state": {"method": "r²SCAN", "program": "our DFT code", "energy_above_hull_meV_per_atom": 111, "magnetic_order": "ferromagnetic"}, "notes_on_the_results": {"notes": ["Within 1.5 eV of the Fermi level the density of states, per eV and atom and averaged over about 0.1 eV, is highest (1.84) at the lower end of that range. Within 1.5 eV of the Fermi level it is lowest (0.41) at the upper end of that range."]}, "run_times": {"this_property": ["Our DFT code, r²SCAN single point with density of states (8 atoms, 500 k-points, 2,916-point k-mesh for the density of states, spin-polarised): 43 s on 16 vCPUs (AMD EPYC)."]}}